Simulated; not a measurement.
{"formula": "Fe2InSnO6", "space_group": "P1", "property": "dielectric response", "method": {"name": "r²SCAN+U (U = 2.5 eV on Fe) finite displacements for the vibrations and the Born charges, by forces and Berry phases, and HSE06 perturbation theory for the electronic permittivity, at 0 K, in its magnetic order", "program": "dft", "known_error": "In our tests of this method on magnetic insulators in which HSE06 gave a value, most of them with a U, the electronic permittivity was typically 5% from the measured one (12 crystals, whose mean errors reached 10%), and the static one typically 7% (15, many measured at room temperature, whose mean errors reached 21%)."}, "notes": ["Perturbation theory here doesn't take r²SCAN with spin, so the electronic permittivity is HSE06's, on the same structure.", "The indices and the reflectance, at normal incidence, hold well below the gap and above the vibrations, and the polarisability is by Clausius and Mossotti's relation. A single permittivity is a mean over directions, and the single index and the reflectance follow from the mean electronic permittivity. The principal indices are listed lowest first, and the birefringence is their spread.", "Tensors have x along a and y in the plane of a and b, and a Born tensor is that of the atom at its site's listed position, with a row for each direction of the field. An element's sites are numbered in the structure's order.", "The listed frequencies are harmonic, at Γ and transverse, with each degenerate set given once. Stability away from Γ wasn't calculated.", "The static permittivity is for a cell that keeps its shape, so it leaves out any part from a piezoelectric strain.", "The values leave out spin–orbit coupling.", "The remaining notes are on the crystal's structure and ground state.", "In our tests on oxides, the gap in r²SCAN with a U missed measured ones by 0.5 eV on average, and was about as often too wide as too narrow.", "r²SCAN+U can choose the wrong magnetic order, or give one to a crystal that really has none.", "With a U, an order of the d orbitals can distort a crystal far more than it really does."], "caution": "Some of these results are doubtful; see the notes after them.", "values": {"static_permittivity": 14.5, "electronic_permittivity": 4.71, "ionic_permittivity": 9.74, "refractive_index": 2.17, "principal_refractive_indices": [2.141, 2.181, 2.188], "birefringence": 0.046, "reflectance_below_the_gap": 0.136, "electronic_polarisability_Å3_per_formula_unit": 15.2, "static_permittivity_tensor": [[13.1, 0.3, 0.1], [0.3, 13.3, -0.3], [0.1, -0.3, 17.0]], "electronic_permittivity_tensor": [[4.77, 0.02, 0.04], [0.02, 4.76, -0.03], [0.04, -0.03, 4.6]], "born_charges_e": [{"site": "Fe1", "mean": 3.66, "tensor": [[3.72, 0.12, 0.02], [-0.1, 3.67, -0.05], [0.05, -0.04, 3.59]]}, {"site": "Fe2", "mean": 2.37, "tensor": [[2.58, 0.03, -0.16], [-0.11, 2.32, -0.01], [-0.1, -0.01, 2.2]]}, {"site": "In", "mean": 3.46, "tensor": [[3.58, -0.18, 0.03], [0.15, 3.62, 0.01], [0.03, -0.01, 3.18]]}, {"site": "Sn", "mean": 4.23, "tensor": [[4.11, -0.07, 0.03], [0.16, 4.09, -0.04], [-0.01, -0.06, 4.48]]}, {"site": "O1", "mean": -2.29, "tensor": [[-2.12, 0.2, 0.4], [0.25, -2.48, 0.15], [0.4, 0.19, -2.28]]}, {"site": "O2", "mean": -2.29, "tensor": [[-2.32, -0.15, 0.55], [-0.23, -2.42, 0.27], [0.75, 0.5, -2.15]]}, {"site": "O3", "mean": -2.23, "tensor": [[-2.48, 0.09, -0.12], [0.06, -1.9, -0.45], [-0.08, -0.44, -2.31]]}, {"site": "O4", "mean": -2.3, "tensor": [[-2.65, 0.09, -0.54], [0.05, -2.08, 0.35], [-0.81, 0.39, -2.17]]}, {"site": "O5", "mean": -2.32, "tensor": [[-2.25, 0.17, 0.05], [0.09, -2.5, -0.6], [0.11, -0.84, -2.21]]}, {"site": "O6", "mean": -2.27, "tensor": [[-2.15, -0.29, -0.27], [-0.33, -2.32, 0.37], [-0.34, 0.32, -2.33]]}], "infrared_active_frequencies_cm-1": [131, 177, 184, 187, 215, 224, 243, 251, 266, 269, 276, 302, 303, 332, 368, 381, 399, 428, 445, 453, 489, 499, 508, 584, 599, 613, 649], "permittivity_that_each_adds": [0.31, 0.0, 0.02, 0.04, 0.11, 0.09, 0.56, 0.27, 0.82, 2.03, 0.67, 0.08, 0.25, 0.54, 1.03, 0.58, 0.08, 0.71, 0.3, 0.57, 0.24, 0.12, 0.15, 0.08, 0.05, 0.04, 0.0], "other_optical_frequencies_cm-1": [], "highest_polar_longitudinal_frequency_cm-1": 670}, "structure": {"cell": {"a": 5.291, "b": 5.331, "c": 5.586, "alpha": 90.84, "beta": 117.63, "gamma": 119.67}, "sites": [["Fe", "1a", 0, 0, 0], ["Fe", "1a", 0.0014, 0.5036, 0.4954], ["In", "1a", 0.4243, 0.712, 0.1377], ["Sn", "1a", 0.4175, 0.2081, 0.626], ["O", "1a", 0.202, 0.3926, 0.3199], ["O", "1a", 0.205, 0.2849, 0.8199], ["O", "1a", 0.4964, 0.1129, 0.3108], ["O", "1a", 0.5332, 0.9223, 0.8168], ["O", "1a", 0.8987, 0.6107, 0.8103], ["O", "1a", 0.9258, 0.8167, 0.3143]], "relaxed_in": "r²SCAN+U (U = 2.5 eV on Fe)", "starting_structure": "a calculated one from the Alexandria database"}, "ground_state": {"method": "r²SCAN+U", "program": "dft", "energy_above_hull_meV_per_atom": 39, "magnetic_order": "ferrimagnetic"}, "notes_on_the_results": {"notes": ["Of the 9.74 that the ions add to the mean permittivity, 2.03 comes from the vibration at 269 cm⁻¹ (kinetic energy 75% O and 16% Fe), 1.03 from that at 368 cm⁻¹ (82% O and 14% Fe) and 0.82 from that at 266 cm⁻¹ (86% O). The lowest vibration that adds 0.1 or more is at 131 cm⁻¹ (37% Fe, 35% In and 23% Sn), and adds 0.31. The polar vibrations' mean frequency, weighted by what each adds and taken over inverse squares, is 288 cm⁻¹.", "The lowest optical vibration's kinetic energy is 37% Fe, 35% In and 23% Sn, and the highest one's 100% O.", "Where the gap without exact exchange is narrow or closed, as it is here, HSE06's electronic permittivity can be far off.", "For comparison, the crystal was relaxed again and calculated wholly in PBEsol, with a U of 3.5 eV on Fe. Its volume there is 0.3% smaller. Its gap on the k-mesh is then 0.59 eV. That gives a mean electronic permittivity of 6.23 and a static one of 16.4, with the lowest vibration at 127 cm⁻¹. That relaxation, and any run in PBEsol with phonons or Berry phases, count in this record's times, but not in its values.", "The remaining notes are on the crystal's structure and ground state.", "The crystal's relaxation began in space group R3 with 10 atoms in the primitive cell, and didn't keep that symmetry.", "The lowest calculated mixture of competing phases rests on the fitted energy of Fe, with which that metal's compounds are usually off by 0.1 eV for each of its atoms, and seldom by over 0.3. Alloys and other metal-rich compounds of Fe are left out in r²SCAN+U, and one of them might lower the mixture."]}, "run_times": {"this_property": ["r²SCAN+U finite-difference Γ-point phonons with their ground state (10 atoms, 6×6×6 k-mesh, spin-polarised): 15 min on 16 vCPUs (Intel Xeon).", "r²SCAN+U single point with Berry-phase polarisation, 61 runs (10 atoms, 7×7×7 k-mesh, spin-polarised): 22 s to 1.8 min each on 16 vCPUs, summing to 52 min.", "HSE06 single point (10 atoms, 4×4×4 k-mesh, spin-polarised): 6.0 min on 16 vCPUs (Intel Xeon).", "HSE06 DFPT permittivity and Born charges with their ground state (10 atoms, 4×4×4 k-mesh, spin-polarised): 3.1 h on 16 vCPUs (Intel Xeon).", "PBEsol+U single point, 4 runs (10 atoms, spin-polarised): from 12 s (48 k-points, light settings) to 39 s (100 k-points) on 4 vCPUs (AMD EPYC), summing to 1.7 min.", "PBEsol+U single point (10 atoms, 384 k-points, spin-polarised): 21 s on 16 vCPUs (AMD EPYC).", "PBEsol+U search for the lowest filling of the orbitals, 2 runs (10 atoms, 3×3×3 k-mesh, spin-polarised, light settings): 18 to 85 s each on 4 vCPUs (AMD EPYC).", "PBEsol+U relaxation, 2 runs (10 atoms, spin-polarised): 28 s (7×7×7 k-mesh, 2 steps) and 50 s (180 k-points, 8 steps) on 16 vCPUs (AMD EPYC).", "PBEsol+U single point with band energies, 2 runs (10 atoms, 7×7×7 k-mesh, spin-polarised): 21 s (bands at 22 k-points) and 53 s (bands at 506 k-points) on 16 vCPUs (AMD EPYC).", "PBEsol+U DFPT Γ-point phonons, permittivity and Born charges with their ground state (10 atoms, 7×7×7 k-mesh, 8×8×8 k-mesh for the field's response in a reduced basis, 800-point k-mesh for the sum of the electric susceptibility, spin-polarised): 2.1 h on 16 vCPUs (Intel Xeon).", "Together these used 104 vCPU-hours."]}}